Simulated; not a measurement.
{"formula": "TaN", "space_group": "P-62m", "property": "Raman spectrum", "method": {"name": "harmonic modes at Γ, from force constants by perturbation theory in r²SCAN", "program": "The DFT code, with our own scripts for the modes and their symmetries", "known_error": "In our tests on 8 metals, half of 23 measured Raman lines were met within 2.1%, but three were 13 to 15% off."}, "notes": ["The lines' areas aren't calculated.", "The k-points can move a metal's low modes far: in our tests a denser mesh raised one by half in one metal, and made a large imaginary one real in another.", "The values leave out spin–orbit coupling."], "caution": "Some of these results are doubtful; see the notes after them.", "structure": {"cell": {"a": 5.2, "c": 2.91}, "sites": [["Ta", "1a", 0, 0, 0], ["Ta", "2d", "1/3", "2/3", 0.5], ["N", "3f", 0.3925, 0, 0]], "relaxed_in": "r²SCAN", "starting_structure": "a measured one from the Crystallography Open Database"}, "values": {"lines_allowed_by_symmetry": 6, "strongest_line_cm-1": null, "strongest_line_percent_of_area": null, "strongest_line_efficiency_1e-9_per_cm_per_sr": null, "total_efficiency_1e-9_per_cm_per_sr": null, "lines": [{"frequency_cm-1": 191, "symmetry": "E′", "kinetic_energy_and_motion": "Ta 98%"}, {"frequency_cm-1": 230, "symmetry": "E′", "kinetic_energy_and_motion": "Ta 100%"}, {"frequency_cm-1": 574, "symmetry": "E″", "kinetic_energy_and_motion": "N 100%; stretches Ta–N"}, {"frequency_cm-1": 592, "symmetry": "E′", "kinetic_energy_and_motion": "N 95%; stretches Ta–N"}, {"frequency_cm-1": 622, "symmetry": "A1′", "kinetic_energy_and_motion": "N 100%"}, {"frequency_cm-1": 657, "symmetry": "E′", "kinetic_energy_and_motion": "N 97%; stretches Ta–N"}], "optical_modes_by_where_symmetry_allows_them": {"Raman": "A1′ + E″", "infrared": "2A2″", "Raman and infrared": "4E′", "neither Raman nor infrared": "A1″ + A2′"}}, "ground_state": {"method": "r²SCAN", "program": "dft", "energy_above_hull_meV_per_atom": 0, "magnetic_order": "none"}, "notes_on_the_results": {"notes": ["In r²SCAN the crystal has no gap, so any laser would be in resonance.", "A separate calculation of its harmonic spectrum, by frozen waves, found no imaginary mode at its own wavevectors."]}, "run_times": {"this_property": ["r²SCAN DFPT Γ-point phonons with their ground state (6 atoms, 1,700 k-points): 4.7 min on 16 vCPUs (AMD EPYC)."]}}